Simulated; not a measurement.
{"property": "core-level binding energies and their shifts (XPS)", "surface": "bare amorphous HfO₂", "species": "SiMe3Cl (chlorotrimethylsilane), after a reaction on the surface. It is split into C3H9Si (bonded to the surface's O) and Cl (bonded to the surface's Hf). Within the adsorbate 1 Si–Cl bond opened.", "structure_from": "r²SCAN+rVV10 in our DFT code relaxed it, after a search with a learned potential. That search was for the whole adsorbate and met this product on the way, so other products may lie lower, and the barrier to it wasn't calculated. In that functional it lies at -3.01 eV from the clean slab and the free adsorbate.", "series": ["Core levels of the products of the adsorption of SiMe3Cl on bare HfO₂, changing its form and face", "Core levels of the products of the adsorption of SiMe3Cl on amorphous HfO₂, changing how the surface is ended"], "slab": "The slab was cut from a glass that the learned potential PET-MAD-S 1.6 quenched from the melt, and that r²SCAN+rVV10 relaxed to zero stress. Its lower part is held, and carries three split water molecules. That potential placed the water, and annealed the slab, and r²SCAN+rVV10 then chose among several forms. Here its cell has 59 O, 28 Hf, 15 H, Si, 3 C and Cl in all, on 1.19 nm², which makes 0.84 of the added species per nm². This is one patch of 1.2 nm² of one glass, whose sites differ from each other and from other patches'.", "definition": "A binding energy is the energy that takes one electron out of that atom's core shell, with the other electrons relaxed and the nuclei held, as in the main line of an X-ray photoelectron spectrum (XPS). It counts from the clean face's vacuum level, with the substrate's own lines held where they are on the clean face, as spectra are aligned in practice. A measured spectrum counts from the sample's Fermi level, and so lies several eV lower, so it's the distances between the lines here, the substrate's included, that compare with one. A shift is this line less the other, so that a positive one is a higher binding energy. Its initial-state part is the change in the depth of the shell's Kohn–Sham level without a hole, and its final-state part is the rest, which is negative where the hole is better screened. Satellites, multiplets and vibrations are left out.", "method": "Plane-wave PAW DFT in VASP 6.6.1, in r²SCAN, HSE06 and PBEsol, all on that one structure, with a cutoff of 450 eV, real-space projectors, Gaussian smearing of 0.05 eV, the Γ point, and the Coulomb kernel cut off across the vacuum. The PAW files are O, Hf_sv_GW, H, Si_GW, C and Cl_GW. Each energy is the difference of two self-consistent total energies, with and without the hole (ΔSCF). The hole is spherical and has no spin, and the rest of the core is frozen. The runs have no spin. The electron leaves the slab. Our own classical correction turns the thin slab, with a hole in every cell, into a thick solid with one hole. It treats the hole as a charge in a layered dielectric (after Komsa and Pasquarello, Phys. Rev. Lett. 110, 095505, 2013), whose permittivity is the slab's own answer to a field in r²SCAN. With a hole the bands' fillings are held, with few or no empty bands, so VASP's warnings of too few bands and of their order are expected. The energy is minimised until a step gains under 3 meV, or for at most 16 steps (twice, if those still gain over 30), in PBEsol from the ground state's orbitals, and then in each other functional from the last one's. That aims at the state which grows out of the ground state, though where the hole pulls an empty level down, electrons can drift into it. Charges are Bader's, from critic2, and count the hole's own. They're only a rough guide to a shift, since a hole makes its atom's basin swell, and the border between two atoms of one element moves easily. So a species' gain of Bader electrons overstates what the hole draws from the slab, most of all where its atom is bonded to the surface. A bond here is a distance within about 0.4 Å of the sum of two covalent radii. For H that is 0.3 Å, so a line's fragment may be named without an H that bridges to the surface.", "scale": "The calculation gives only differences, so each functional is made to match one measured line of each element, which no shift depends on: Si 2p3/2 at 107.1 eV in SiH4 gas (our estimate from the 107.3 eV that Ozaki et al., 2016 give for Si 2p, which we take for the doublet's centre); Cl 2p3/2 at 207.39 eV in HCl gas (as given by Beach, 1985); C 1s at 290.84 eV in CH4 gas (as given by Wang and Chong, 2025); O 1s at 539.9 eV in H2O gas (as given by Ozaki et al., 2016); Hf 4f7/2 at 14.2 eV from the Fermi level in hafnium (as given by the X-Ray Data Booklet), with HSE06 made to match r²SCAN on HfCl4 gas instead. ", "known_errors": "Our lab check was on OH, water and small molecules on oxides, half of them on TiO₂. r²SCAN missed 14 measured shifts between two lines of one element in one sample by 0.30 eV on average, or 11% of their mean size (HSE06 by 0.31 eV and PBEsol by 0.29 eV), and by 1.1 at most, and had the right sign in 14 of the 14 of 0.2 eV or more. It missed 4 distances between lines of unlike elements by 0.34 eV on average, or 0.16% (HSE06 by 0.26 eV and PBEsol by 0.53 eV), and by 0.5 at most. That met our own marks. It had no case like this one, with such a species on this sort of substrate, so these values' errors may be larger. A transition metal's own line in a compound is less sure: r²SCAN missed 6 measured shifts of Ti, Cr, Fe and Co between gases by 0.45 eV on average, or 18% (HSE06 by 0.30 eV). The scale of Hf is set in a metallic crystal, and carries over to other materials less well. On such scales r²SCAN's binding energies of gases were off from measurements by -0.1 to +0.1 eV for Sn, -1.2 to -0.3 eV for Ti, -1.1 to -0.3 eV for Cr, +0.3 to +0.4 eV for Fe and +0.2 to +0.9 eV for Co (at most 0.3%), and no other element was tested. A distance between such a line and another element's has that error too, and shifts between like compounds should be surer. On the molecules by which we chose the PAW files, r²SCAN's shifts differed on average from those of all-electron PySCF, whose whole core relaxes, by 0.18 eV for Si (7%; 6 molecules; 0.11 eV in the final-state part alone), 0.09 eV for Cl (3%; 7 molecules; 0.03 eV in the final-state part alone), 0.05 eV for C (1%; 10 molecules; 0.03 eV in the final-state part alone), 0.03 eV for O (2%; 8 molecules; 0.05 eV in the final-state part alone) and 0.04 eV for Hf (2%; 3 molecules; 0.25 eV in the final-state part alone). In tests on a few insulators and semiconductors, a line moved by 0.03 eV on average and 0.16 at most with the holes twice as far apart, at the same coverage (21 holes, in PBEsol); by 0.03 eV on average and 0.10 at most with a thicker slab (9 holes, in PBEsol); by 0.01 eV on average and 0.08 at most with a finer k-mesh (15 holes, in PBEsol); by 0.03 eV on average and 0.13 at most with a cutoff of 600 eV and exact projectors (9 holes, in r²SCAN). Between our thin slabs of one compound, the distance of the substrate's own lines from each other varies by up to about 0.4 eV (0.7 in SrTiO₃). No shift of a surface species from a free molecule was checked against measurements, and such a one also has the error of the face's vacuum level. The lines are for this coverage, and include the field of the species in the other cells. In three PBEsol tests outside metals, a quarter of the coverage moved a line by 0.14 to 0.37 eV, or 14 to 27% of the species' change to the vacuum level. A line also depends on its structure: bonds 0.02 Å shorter moved one molecule's Hf 4f by 0.22 eV.", "substrate": {"about": "Its own lines are of a hole on one atom near the clean slab's middle, which is only 5 Å under its outermost atoms, moved by their initial-state shifts to the mean of that element's atoms there.", "binding_energy_eV": {"Hf 4f7/2": {"r²SCAN": 21.77, "HSE06": 21.77, "PBEsol": 21.44}, "O 1s": {"r²SCAN": 535.61, "HSE06": 535.62, "PBEsol": 535.77}}, "standard_deviation_of_those_atoms'_levels_in_r²SCAN_eV": {"Hf": 0.26, "O": 0.36}, "electronic_permittivity_in_the_slab's_middle_in_r²SCAN": 4.4, "change_of_the_vacuum_level_from_the_clean_face's_in_r²SCAN_eV": -0.14}, "lines": [{"line": "Si 2p3/2", "atom": "Si1", "which_is": "Si in C3H9Si, bonded to 3 C, and to O of the surface", "atoms_like_it_with_itself": 1, "bond_lengths_ang": {"C": [1.85, 1.86, 1.9], "surface O": [1.68]}, "height_over_the_clean_face's_outermost_heavy_atom_ang": 1.0, "binding_energy_eV": {"r²SCAN": 105.96, "HSE06": 106.0, "PBEsol": 105.92}, "shifts": [{"from": "free SiMe3Cl's Si bonded to 3 C and Cl", "eV": {"r²SCAN": -0.95, "HSE06": -0.95, "PBEsol": -0.97}, "initial-state_part_in_r²SCAN_eV": 0.08, "final-state_part_in_r²SCAN_eV": -1.03}], "in_r²SCAN": {"bader_charge_without_and_with_the_hole_e": [2.89, 2.17], "species'_gain_of_bader_electrons_with_the_hole": 0.27, "correction_for_the_hole's_images_already_included_eV": 2.83}}, {"line": "Cl 2p3/2", "atom": "Cl2", "which_is": "Cl, bonded to Hf of the surface", "atoms_like_it_with_itself": 1, "bond_lengths_ang": {"surface Hf": [2.39]}, "height_over_the_clean_face's_outermost_heavy_atom_ang": 0.5, "binding_energy_eV": {"r²SCAN": 203.57, "HSE06": 203.58, "PBEsol": 203.62}, "shifts": [{"from": "free SiMe3Cl's Cl bonded to Si", "eV": {"r²SCAN": -1.75, "HSE06": -1.72, "PBEsol": -1.7}, "initial-state_part_in_r²SCAN_eV": -0.29, "final-state_part_in_r²SCAN_eV": -1.46}], "in_r²SCAN": {"bader_charge_without_and_with_the_hole_e": [-0.67, 0.07], "species'_gain_of_bader_electrons_with_the_hole": 0.23, "correction_for_the_hole's_images_already_included_eV": 2.66}}, {"line": "C 1s", "atom": "C3", "which_is": "C in C3H9Si, bonded to 3 H and Si", "atoms_like_it_with_itself": 2, "bond_lengths_ang": {"H": [1.09, 1.09, 1.09], "Si": [1.85]}, "height_over_the_clean_face's_outermost_heavy_atom_ang": 1.3, "binding_energy_eV": {"r²SCAN": 288.99, "HSE06": 289.03, "PBEsol": 289.04}, "shifts": [{"from": "free SiMe3Cl's C bonded to 3 H and Si", "eV": {"r²SCAN": -1.15, "HSE06": -1.14, "PBEsol": -1.16}, "initial-state_part_in_r²SCAN_eV": -0.05, "final-state_part_in_r²SCAN_eV": -1.1}], "in_r²SCAN": {"bader_charge_without_and_with_the_hole_e": [-0.74, -1.41], "species'_gain_of_bader_electrons_with_the_hole": 0.12, "range_of_the_like_atoms'_initial-state_shifts_from_this_one_eV": [0.0, 0.11], "correction_for_the_hole's_images_already_included_eV": 2.87}}, {"line": "C 1s", "atom": "C4", "which_is": "C in C3H9Si, bonded to 3 H and Si", "atoms_like_it_with_itself": 1, "bond_lengths_ang": {"H": [1.09, 1.1, 1.1], "Si": [1.9]}, "height_over_the_clean_face's_outermost_heavy_atom_ang": 0.7, "binding_energy_eV": {"r²SCAN": 289.56, "HSE06": 289.62, "PBEsol": 289.56}, "shifts": [{"from": "free SiMe3Cl's C bonded to 3 H and Si", "eV": {"r²SCAN": -0.59, "HSE06": -0.55, "PBEsol": -0.64}, "initial-state_part_in_r²SCAN_eV": 0.82, "final-state_part_in_r²SCAN_eV": -1.41}], "in_r²SCAN": {"bader_charge_without_and_with_the_hole_e": [-0.69, -1.38], "species'_gain_of_bader_electrons_with_the_hole": 0.14, "correction_for_the_hole's_images_already_included_eV": 2.75}}, {"line": "O 1s", "atom": "O5", "which_is": "surface O bonded to 2 Hf, and to Si of the species", "atoms_like_it_with_itself": 1, "bond_lengths_ang": {"Hf": [2.17, 2.24], "species Si": [1.68]}, "height_over_the_clean_face's_outermost_heavy_atom_ang": -0.4, "binding_energy_eV": {"r²SCAN": 536.25, "HSE06": 536.23, "PBEsol": 536.33}, "shifts": [{"from": "the substrate's own line", "eV": {"r²SCAN": 0.65, "HSE06": 0.61, "PBEsol": 0.55}, "initial-state_part_in_r²SCAN_eV": 0.16, "final-state_part_in_r²SCAN_eV": 0.49}], "in_r²SCAN": {"bader_charge_without_and_with_the_hole_e": [-1.5, -0.89], "correction_for_the_hole's_images_already_included_eV": 2.63}}, {"line": "Hf 4f7/2", "atom": "Hf6", "which_is": "surface Hf bonded to 5 O, and to Cl of the species", "atoms_like_it_with_itself": 1, "bond_lengths_ang": {"O": [2.03, 2.07, 2.17, 2.19, 2.22], "species Cl": [2.39]}, "height_over_the_clean_face's_outermost_heavy_atom_ang": -1.7, "binding_energy_eV": {"r²SCAN": 22.03, "HSE06": 22.03, "PBEsol": 21.67}, "shifts": [{"from": "the substrate's own line", "eV": {"r²SCAN": 0.25, "HSE06": 0.26, "PBEsol": 0.22}, "initial-state_part_in_r²SCAN_eV": 0.24, "final-state_part_in_r²SCAN_eV": 0.01}], "in_r²SCAN": {"bader_charge_without_and_with_the_hole_e": [2.61, 2.71], "correction_for_the_hole's_images_already_included_eV": 2.45}}], "agreement_of_the_functionals": {"shifts_whose_sign_they_agree_on": 6, "shifts_whose_sign_they_disagree_on": 0, "their_mean_span": "0.05 eV, or 6% of the shifts' mean size"}, "clean_face's_top_atoms'_binding_energies_in_r²SCAN_eV": ["O bonded to 3 Hf, 2.7 Å deep: 535.61", "Hf bonded to 5 O, 0.8 Å deep: 21.31", "Hf bonded to 5 O, 1.9 Å deep: 21.94", "O bonded to 2 Hf, 0.5 Å deep: 534.55", "O bonded to 2 Hf, 0.4 Å deep: 535.39", "Hf bonded to 6 O, 1.3 Å deep: 21.36", "Hf bonded to 6 O, 2.1 Å deep: 22.14", "Hf bonded to 7 O, 2.2 Å deep: 22.02", "O bonded to 4 Hf, 2.2 Å deep: 536.06"], "structure": {"about": "In Å, with z along the outward normal. The atoms with lines are numbered, and the rest of the species and the slab's nearest atoms follow.", "cell_ang": [[11.045, 0.0, 0.0], [-0.301, 10.819, 0.0], [0.0, 0.0, 25.0]], "atoms": ["Si1 0.00 0.00 0.00", "Cl2 0.91 -4.29 -0.44", "C3 -1.39 -1.17 0.36", "C4 -0.74 1.72 -0.27", "O5 0.88 -0.43 -1.36", "Hf6 0.04 -4.59 -2.65", "H -1.06 2.18 0.66", "H 0.04 2.41 -0.64", "H -1.62 1.68 -0.92", "C 1.21 0.08 1.41", "H 0.71 0.33 2.34", "H 1.70 -0.89 1.54", "H 1.98 0.84 1.24", "H -1.04 -2.20 0.42", "H -1.85 -0.90 1.31", "H -2.16 -1.12 -0.42", "O 1.00 -3.27 -3.86", "O 1.36 -6.15 -2.95", "Hf 2.64 0.70 -1.93", "O -1.03 -2.74 -2.30", "O -1.11 -6.42 -2.29", "O -1.59 -4.54 -4.16", "Hf 0.19 -1.27 -3.32", "O 2.58 -8.41 -0.95", "Hf -0.45 2.70 -3.06", "O 2.11 -0.44 -3.54", "O -0.83 0.65 -3.09", "O -3.42 -0.94 -2.67", "O 1.45 2.24 -3.47", "O -2.44 2.56 -3.90", "Hf -2.72 -6.23 -3.50", "O 4.26 -0.33 -1.46", "Hf -2.84 -2.83 -3.32", "Hf 3.04 -7.11 -2.36", "O -3.53 -4.60 -2.44", "Hf -2.69 0.47 -4.11", "O -0.34 3.48 -4.95"]}, "run_times": ["the ground state of a slab in VASP, in PBEsol and then r²SCAN and then HSE06, with its answer to a field (107 atoms): 2,040 s on 16 vCPUs (Intel Xeon).", "a core hole of a slab in VASP, in PBEsol and then r²SCAN and then HSE06, 6 runs (107 atoms): 1,013 to 1,795 s each on 16 vCPUs (AMD EPYC, Intel Xeon)."]}